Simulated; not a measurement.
{"formula": "Pb(OH)I", "space_group": "Pnma", "property": "point defect", "of": {"defect": "C on O's site"}, "method": {"name": "r²SCAN supercell at one k-point, searched from several starting structures in PBEsol, relaxed in VASP, given its energies by single points in our DFT code, corrected for its size, and set against HSE06's band edges", "program": "VASP 6.6.1 for the supercells' structures, with our DFT code for their energies, our DFT code for the band edges and the permittivity, and pydefect 0.10.1 for the correction", "known_error": "Twenty-four acceptors' levels were 0.26 eV from measured ones on average, and mostly too deep, and localised holes were up to 0.8 eV too deep; formation energies were 0.5 eV off for Schottky and Frenkel pairs, nearly all in halides, and a like calculation of neutral oxygen vacancies was 0.8 eV off. All those tests but the oxygen vacancies' had VASP's energies for the supercells, and not our DFT code's. The cells weren't relaxed again in our DFT code, which would usually change the energies only slightly. A capture's relaxation and emission peak are more sensitive to that."}, "notes": ["Charges from +4 to −4 were calculated, in a supercell of 64 atoms whose images lie 11.6 Å apart. There, at one mean-value k-point, away from Γ, VASP relaxed 32 defect structures with PBEsol, and then, with r²SCAN, the best at each charge that the defect held. A relaxation stops, often at its first step in the second functional, once it is predicted to gain under 4 meV more in the first or 8 meV in the second, and that gain is counted. One that runs out of steps may have up to 50 meV left. The size correction (after Kumagai and Oba) uses a static permittivity of 16 to 40 by axis.", "The remaining notes are on the crystal's structure and ground state.", "The gap in r²SCAN is typically 20 to 30% too narrow, by our tests.", "With spin–orbit coupling a gap in r²SCAN is usually too narrow, so it needn't be nearer the real one than the gap without."], "caution": "Some of these results are doubtful; see the notes after them.", "structure": {"cell": {"a": 7.913, "b": 4.233, "c": 10.558}, "sites": [["Pb", "4c", 0.1803, 0.25, 0.0794], ["O", "4c", 0.3858, 0.25, 0.4656], ["H", "4c", 0.3145, 0.25, 0.3911], ["I", "4c", 0.4483, 0.25, 0.819]], "relaxed_in": "r²SCAN", "starting_structure": "a calculated one from the Materials Project"}, "values": {"host_band_gap_eV": 3.68, "stable_charges": null, "transition_levels": [{"charges": "+4/+3", "above_valence_band_eV": 0.19, "below_conduction_band_eV": 3.49}, {"charges": "+3/+2", "above_valence_band_eV": 0.7, "below_conduction_band_eV": 2.98}, {"charges": "+2/+1", "above_valence_band_eV": 1.57, "below_conduction_band_eV": 2.12}, {"charges": "+1/0", "above_valence_band_eV": 1.81, "below_conduction_band_eV": 1.87}, {"charges": "0/-1", "above_valence_band_eV": null, "below_conduction_band_eV": null}, {"charges": "-1/-2", "above_valence_band_eV": 2.11, "below_conduction_band_eV": 1.57, "kind": "hole localised at the defect"}], "formation_energy_with_fermi_level_at_valence_band_top_eV": {"+4": null, "+3": 1.16, "+2": 1.87, "+1": 3.44, "0": 5.25, "-1": 7.07, "-2": 9.18}, "formation_energy_with_fermi_level_in_mid_gap_eV": 5.23, "growth_for_these_energies": {"chemical_potentials_from_elements_at_0_K_eV": {"C": -0.72, "O": -2.12}, "in_equilibrium_with": ["I₂ gas at 1000 K and 1 bar", "solid Pb₃O₂I₂ from the Materials Project", "solid Pb₂O(CO₃) from the Materials Project", "solid Pb₃O₂(OH)I (structure by analogy)"]}, "unpaired_electrons": {"+4": null, "+3": 1, "+2": 0, "+1": 1, "0": 0, "-1": 1, "-2": 0}}, "ground_state": {"method": "r²SCAN", "program": "our DFT code", "energy_above_hull_meV_per_atom": 0, "magnetic_order": "none"}, "notes_on_the_results": {"notes": ["Aligned by the mean electrostatic potential, HSE06's valence-band top lies 0.34 eV below r²SCAN's, and its conduction-band bottom 0.11 eV above r²SCAN's, whose gap is 3.23 eV with the supercell's settings. These values leave out spin–orbit coupling, which narrows the ground state's gap by 0.61 eV. Unless it is said below, a deep level stays put while those edges move, so its depth changes by that edge's shift.", "The formation energies and levels are from single points in our DFT code with r²SCAN, at the same k-point, on the structures that VASP relaxed: the perfect cell's and the defect's at charges of +4, +3, +2, +1, 0, −1 and −2, and also as the trapped hole distorts it. The elements' energies are our DFT code's too, as the chemical potentials are. The structures, the spins, the orbitals that decide which states count and the relaxation that follows a capture are VASP's. So are r²SCAN's own gap and band edges above, and the energy by which the perfect crystal traps a carrier, which therefore compares only roughly with the energies here.", "The level (0/−1) isn't settled, since if the localised hole comes out too deep, it comes out too near the valence band. The crossing (0/−2) doesn't depend on that, and lies 1.97 eV above the valence-band top. At the level (−1/−2) the hole is localised on and around one C (one with 1 H and 3 Pb neighbours). Its energy is taken from the orbital that it empties, in the distorted cell with that orbital filled, since r²SCAN would spread it out, and moves with the valence-band top from r²SCAN to HSE06. In our tests holes that spread this far over their neighbours came out 0.2 to 0.3 eV too deep in a cell of the usual size.", "At a charge of −2, it has 1 H at 1.09 Å, where O had 1 H at 0.97 Å. At a charge of 0, it has 1 H at 1.10 Å, where O had 1 H at 0.97 Å, and lies 0.9 Å off the site, and one H atom has moved 1.4 Å off its site. At a charge of +1, with one unpaired electron and 52% of the atoms' spin on one C, it has 1 H at 1.09 Å, where O had 1 H at 0.97 Å, and lies 0.7 Å off the site, and one H atom has moved 1.4 Å towards the defect's site. At a charge of +2, it has 1 H at 1.10 Å, where O had 1 H at 0.97 Å, and lies 1.7 Å off the site, and one H atom has moved 1.3 Å off its site. At a charge of +3, with one unpaired electron and 54% of the atoms' spin on one C, it has 1 H at 1.09 Å, where O had 1 H at 0.97 Å, and lies 2.0 Å off the site, and one H atom has moved 1.9 Å off its site. At a charge of −1 the defect has the localised hole. 37% of its orbital is on one C, with 38% in all on two Pb nearby. The C's bond to H, of 1.09 Å, hardly changes, and its 3 bonds to Pb, of 2.25 to 2.28 Å, lengthen by 0.08 Å.", "By these energies the crystal can't form from H₂, I₂ and O₂ at 1000 K and 1 bar (−0.71 eV for H, −1.06 eV for I and −1.10 eV for O), so the growth that needs the least of those gases is taken, whether or not it is the best.", "That near the valence-band top, and at so high a charge, (+4/+3) may not lie in the gap at all, given the error of the correction for the cell's size.", "By this method a hole also traps itself in the perfect crystal, by 0.36 eV, so no more than the rest of its depth binds it to the defect.", "These numbers aren't settled, and are only for information. Counted from the valence-band top, the runs put the level (0/−1) at 1.82 eV.", "The supercell's shape and volume were held, and the strain around this C reaches its images, so the formation energies may be too high or too low.", "The level (+4/+3) lies inside r²SCAN's own valence band, and would leave the gap if it moved with that edge to HSE06's. By this method, the last hole at a charge of +4 is bound hardly more deeply, if at all, than one that traps itself in the perfect crystal, which gains 0.36 eV with its self-interaction avoided. So it may belong or pass to the host, and that charge may not be stable. The charges 0 and −1 are stable by 0.15 eV at most, which is within this method's error, so they may not all be stable. Its structure at a charge of +4 isn't described here, and may differ by bonds that are broken or made. At a charge of +3 it has moved so far that it is really an interstitial beside a vacancy. Only the nearest neighbours are listed, so longer bonds may be left out. In such a compound of Pb, HSE06's gap may be too wide as well as too narrow, and the levels' depths err with it. The edges' error also passes into the formation energies of charged states, and of those with a shallow or localised carrier.", "With two or more holes, this defect may have a lower structure than the search found, since the atoms around it can then bond or move in more ways than were tried. So the values that this is likeliest to change aren't given, and the others are for the structures that were found."]}, "run_times": {"this_property": ["Our DFT code, r²SCAN single point, 11 runs: from 11 s (16 atoms, 36 k-points) to 2.1 min (64 atoms, 1 k-point, spin-polarised, charged cell) on 4 vCPUs, summing to 11 min.", "Our DFT code, HSE06 single point with band energies (16 atoms, 20 k-points, bands at 7 k-points): 1.8 min on 16 vCPUs (AMD EPYC).", "Our DFT code, r²SCAN single point with band energies (16 atoms, 72 k-points, bands at 4 k-points): 24 s on 4 vCPUs (Intel Xeon).", "Our DFT code, r²SCAN DFPT Γ-point phonons, permittivity and Born charges with their ground state (16 atoms, 36 k-points, further k-points of its own for the field's response): 91 s on 16 vCPUs (Intel Xeon).", "Our DFT code, r²SCAN DFPT Γ-point phonons with their ground state (16 atoms, 120 k-points): 77 s on 16 vCPUs (Intel Xeon).", "pydefect, finite-size charge corrections, 48 runs: 1 to 5 s each on 4 vCPUs, summing to 1.9 min.", "Our DFT code, r²SCAN single point with band energies (16 atoms, 72 k-points, bands at 14 k-points): 37 s on 4 vCPUs (Intel Xeon).", "Its runs, timed or not, include those on the perfect crystal, and any on an element, but not those behind its hull of competing phases."]}}